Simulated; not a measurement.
{"series": "A radical breaks one of a surface atom's bonds (the etchant: X; the surface: Ge(100)-(2×1), with one H on each dimer atom; the site: 1; the bond: to *Ge (a back bond); the atom's end groups: X₃; the atom's bonds to the solid: 1; the atom that the radical attacks: the reacting one; the earlier steps: 2 × HX)", "what_changes": "the halogen X", "about": "These values are gathered from the members' own records, and the series may have further members that aren't given here. A pair of members is compared in the methods that have both. The methods disagree on it if two put it in opposite orders, each by more than any stated margin, and it's otherwise too close to tell if one is within that margin. Signs are counted likewise. A percentage is null where the mean size is within the margin. Agreement between methods doesn't show that they're right.", "quantities": [{"quantity": "the barrier from the lowest earlier minimum on the surface to the saddle, in eV", "methods_and_checks": [{"for": ["F", "Br", "I"], "about": "Plane-wave PAW DFT on slabs in the DFT code, with no zero-point terms. A learned potential proposed the structures, r²SCAN+rVV10 converged them, and any other method is a single point on those. For five abstractions of H from silanes and germane by H or Br atoms in the gas, whose measured activation energies are 0.03 to 0.22 eV, r²SCAN+rVV10 and HSE06-D3(BJ) gave no barrier, and CCSD(T) on r²SCAN+rVV10's paths was 67% too low, so all missed our mark. The highest step of one atom's removal didn't predict the measured activation energies of eight whole etches of Si and SiO₂, and missed our mark. Three of those, all by halogens or their atoms, had a stage for which no path to a stable product was found, and the other five were off by 0.8 eV on average (about 80%). RPBE has no dispersion term, so can put a state that dispersion binds, as it does a large adsorbed molecule, far too high. The methods' agreement is therefore also counted without it."}, {"for": ["Cl"], "about": "Plane-wave PAW DFT on slabs in the DFT code, with no zero-point terms. A learned potential proposed the structures, r²SCAN+rVV10 converged them, and any other method is a single point on those. For five abstractions of H from silanes and germane by H or Br atoms in the gas, whose measured activation energies are 0.03 to 0.22 eV, r²SCAN+rVV10 and HSE06-D3(BJ) gave no barrier, and CCSD(T) on r²SCAN+rVV10's paths was 67% too low, so all missed our mark. The highest step of one atom's removal didn't predict the measured activation energies of eight whole etches of Si and SiO₂, and missed our mark. Three of those, all by halogens or their atoms, had a stage for which no path to a stable product was found, and the other five were off by 0.8 eV on average (about 80%). RPBE has no dispersion term, so can put a state that dispersion binds, as it does a large adsorbed molecule, far too high. The methods' agreement is therefore also counted without it. A value “on a cluster” is a hybrid's on the slab, corrected to the named method on a cluster that is cut from it, and so isn't independent of that hybrid's."}], "members": [{"member": "F", "note": "Its own record lists a doubt. One of its states has partly filled levels, and so no true spin state. Earlier steps left its group in a pit, and the value includes the relief of any strain there. Its saddle comes after the etchant has bound, which it did with no barrier. Its path was found by leading the etchant in along one line, and a free one may react elsewhere first.", "r²SCAN+rVV10": 0.36, "HSE06-D3(BJ)": 0.14, "rev-vdW-DF2": 0.45, "RPBE": 0.31}, {"member": "Cl", "note": "Its own record lists a doubt. A search for the etchant's first reaction there has a record of its own. One of its states has partly filled levels, and so no true spin state. Earlier steps left its group in a pit, and the value includes the relief of any strain there. Its path was found by leading the etchant in along one line, and a free one may react elsewhere first.", "r²SCAN+rVV10": 0.31, "HSE06-D3(BJ)": 0.31, "rev-vdW-DF2": 0.33, "RPBE": 0.2}, {"member": "Br", "note": "Its own record lists a doubt. A search for the etchant's first reaction there has a record of its own. One of its states has partly filled levels, and so no true spin state. Earlier steps left its group in a pit, and the value includes the relief of any strain there. Its saddle comes after the etchant has bound, which it did with no barrier. Its path was found by leading the etchant in along one line, and a free one may react elsewhere first.", "r²SCAN+rVV10": 0.33, "HSE06-D3(BJ)": 0.36, "rev-vdW-DF2": 0.31, "RPBE": 0.14}, {"member": "I", "note": "No path was found. Earlier steps left its group in a pit, and the value includes the relief of any strain there."}], "agreement": {"margin": 0.03, "all methods but RPBE": {"on_each_member's_sign": {"agree": 3, "disagree": 0}, "on_each_pair's_order": {"agree": 0, "disagree": 2, "too_close_to_tell": 1}}, "all methods": {"on_each_member's_sign": {"agree": 3, "disagree": 0}, "on_each_pair's_order": {"agree": 0, "disagree": 3}}, "HSE06-D3(BJ) against r²SCAN+rVV10": {"on_each_member's_sign": {"agree": 3, "disagree": 0}, "on_each_pair's_order": {"agree": 0, "disagree": 1, "too_close_to_tell": 2}, "mean_difference": -0.0633, "mean_absolute_difference_as_percent_of_the_mean_size": 25.0, "mean_absolute_difference_in_changes_between_members_as_percent_of_their_mean_size": 500.0}, "rev-vdW-DF2 against r²SCAN+rVV10": {"on_each_member's_sign": {"agree": 3, "disagree": 0}, "on_each_pair's_order": {"agree": 1, "disagree": 0, "too_close_to_tell": 2}, "mean_difference": 0.03, "mean_absolute_difference_as_percent_of_the_mean_size": 13.0, "mean_absolute_difference_in_changes_between_members_as_percent_of_their_mean_size": 220.0}, "RPBE against r²SCAN+rVV10": {"on_each_member's_sign": {"agree": 3, "disagree": 0}, "on_each_pair's_order": {"agree": 1, "disagree": 0, "too_close_to_tell": 2}, "mean_difference": -0.117, "mean_absolute_difference_as_percent_of_the_mean_size": 35.0, "mean_absolute_difference_in_changes_between_members_as_percent_of_their_mean_size": 280.0}}}, {"quantity": "the largest rise on the whole way from the reactants to the products, any desorption included, in eV", "methods_and_checks": [{"for": ["F", "Br", "I"], "about": "Plane-wave PAW DFT on slabs in the DFT code, with no zero-point terms. A learned potential proposed the structures, r²SCAN+rVV10 converged them, and any other method is a single point on those. For five abstractions of H from silanes and germane by H or Br atoms in the gas, whose measured activation energies are 0.03 to 0.22 eV, r²SCAN+rVV10 and HSE06-D3(BJ) gave no barrier, and CCSD(T) on r²SCAN+rVV10's paths was 67% too low, so all missed our mark. The highest step of one atom's removal didn't predict the measured activation energies of eight whole etches of Si and SiO₂, and missed our mark. Three of those, all by halogens or their atoms, had a stage for which no path to a stable product was found, and the other five were off by 0.8 eV on average (about 80%). RPBE has no dispersion term, so can put a state that dispersion binds, as it does a large adsorbed molecule, far too high. The methods' agreement is therefore also counted without it."}, {"for": ["Cl"], "about": "Plane-wave PAW DFT on slabs in the DFT code, with no zero-point terms. A learned potential proposed the structures, r²SCAN+rVV10 converged them, and any other method is a single point on those. For five abstractions of H from silanes and germane by H or Br atoms in the gas, whose measured activation energies are 0.03 to 0.22 eV, r²SCAN+rVV10 and HSE06-D3(BJ) gave no barrier, and CCSD(T) on r²SCAN+rVV10's paths was 67% too low, so all missed our mark. The highest step of one atom's removal didn't predict the measured activation energies of eight whole etches of Si and SiO₂, and missed our mark. Three of those, all by halogens or their atoms, had a stage for which no path to a stable product was found, and the other five were off by 0.8 eV on average (about 80%). RPBE has no dispersion term, so can put a state that dispersion binds, as it does a large adsorbed molecule, far too high. The methods' agreement is therefore also counted without it. A value “on a cluster” is a hybrid's on the slab, corrected to the named method on a cluster that is cut from it, and so isn't independent of that hybrid's."}], "members": [{"member": "F", "note": "Its own record lists a doubt. One of its states has partly filled levels, and so no true spin state. Earlier steps left its group in a pit, and the value includes the relief of any strain there. Its saddle comes after the etchant has bound, which it did with no barrier. Its path was found by leading the etchant in along one line, and a free one may react elsewhere first.", "r²SCAN+rVV10": 0.65, "HSE06-D3(BJ)": 0.38, "rev-vdW-DF2": 0.68, "RPBE": 0.31}, {"member": "Cl", "note": "Its own record lists a doubt. A search for the etchant's first reaction there has a record of its own. One of its states has partly filled levels, and so no true spin state. Earlier steps left its group in a pit, and the value includes the relief of any strain there. Its path was found by leading the etchant in along one line, and a free one may react elsewhere first.", "r²SCAN+rVV10": 0.4, "HSE06-D3(BJ)": 0.58, "rev-vdW-DF2": 0.38, "RPBE": 0.2}, {"member": "Br", "note": "Its own record lists a doubt. A search for the etchant's first reaction there has a record of its own. One of its states has partly filled levels, and so no true spin state. Earlier steps left its group in a pit, and the value includes the relief of any strain there. Its saddle comes after the etchant has bound, which it did with no barrier. Its path was found by leading the etchant in along one line, and a free one may react elsewhere first.", "r²SCAN+rVV10": 0.46, "HSE06-D3(BJ)": 0.71, "rev-vdW-DF2": 0.45, "RPBE": 0.14}, {"member": "I", "note": "No path was found. Earlier steps left its group in a pit, and the value includes the relief of any strain there."}], "agreement": {"margin": 0.03, "all methods but RPBE": {"on_each_member's_sign": {"agree": 3, "disagree": 0}, "on_each_pair's_order": {"agree": 1, "disagree": 2}}, "all methods": {"on_each_member's_sign": {"agree": 3, "disagree": 0}, "on_each_pair's_order": {"agree": 0, "disagree": 3}}, "HSE06-D3(BJ) against r²SCAN+rVV10": {"on_each_member's_sign": {"agree": 3, "disagree": 0}, "on_each_pair's_order": {"agree": 1, "disagree": 2}, "mean_difference": 0.0533, "mean_absolute_difference_as_percent_of_the_mean_size": 46.4, "mean_absolute_difference_in_changes_between_members_as_percent_of_their_mean_size": 208.0}, "rev-vdW-DF2 against r²SCAN+rVV10": {"on_each_member's_sign": {"agree": 3, "disagree": 0}, "on_each_pair's_order": {"agree": 3, "disagree": 0}, "mean_difference": 0.0, "mean_absolute_difference_as_percent_of_the_mean_size": 4.0, "mean_absolute_difference_in_changes_between_members_as_percent_of_their_mean_size": 20.0}, "RPBE against r²SCAN+rVV10": {"on_each_member's_sign": {"agree": 3, "disagree": 0}, "on_each_pair's_order": {"agree": 2, "disagree": 1}, "mean_difference": -0.287, "mean_absolute_difference_as_percent_of_the_mean_size": 57.0, "mean_absolute_difference_in_changes_between_members_as_percent_of_their_mean_size": 56.0}}}, {"quantity": "the saddle's energy from the gas, in eV", "methods_and_checks": [{"for": ["F", "Br", "I"], "about": "Plane-wave PAW DFT on slabs in the DFT code, with no zero-point terms. A learned potential proposed the structures, r²SCAN+rVV10 converged them, and any other method is a single point on those. For five abstractions of H from silanes and germane by H or Br atoms in the gas, whose measured activation energies are 0.03 to 0.22 eV, r²SCAN+rVV10 and HSE06-D3(BJ) gave no barrier, and CCSD(T) on r²SCAN+rVV10's paths was 67% too low, so all missed our mark. The highest step of one atom's removal didn't predict the measured activation energies of eight whole etches of Si and SiO₂, and missed our mark. Three of those, all by halogens or their atoms, had a stage for which no path to a stable product was found, and the other five were off by 0.8 eV on average (about 80%). RPBE has no dispersion term, so can put a state that dispersion binds, as it does a large adsorbed molecule, far too high. The methods' agreement is therefore also counted without it."}, {"for": ["Cl"], "about": "Plane-wave PAW DFT on slabs in the DFT code, with no zero-point terms. A learned potential proposed the structures, r²SCAN+rVV10 converged them, and any other method is a single point on those. For five abstractions of H from silanes and germane by H or Br atoms in the gas, whose measured activation energies are 0.03 to 0.22 eV, r²SCAN+rVV10 and HSE06-D3(BJ) gave no barrier, and CCSD(T) on r²SCAN+rVV10's paths was 67% too low, so all missed our mark. The highest step of one atom's removal didn't predict the measured activation energies of eight whole etches of Si and SiO₂, and missed our mark. Three of those, all by halogens or their atoms, had a stage for which no path to a stable product was found, and the other five were off by 0.8 eV on average (about 80%). RPBE has no dispersion term, so can put a state that dispersion binds, as it does a large adsorbed molecule, far too high. The methods' agreement is therefore also counted without it. A value “on a cluster” is a hybrid's on the slab, corrected to the named method on a cluster that is cut from it, and so isn't independent of that hybrid's."}], "members": [{"member": "F", "note": "Its own record lists a doubt. One of its states has partly filled levels, and so no true spin state. Earlier steps left its group in a pit, and the value includes the relief of any strain there. Its saddle comes after the etchant has bound, which it did with no barrier. Its path was found by leading the etchant in along one line, and a free one may react elsewhere first.", "r²SCAN+rVV10": -2.86, "HSE06-D3(BJ)": -2.59, "rev-vdW-DF2": -3.09, "RPBE": -2.73}, {"member": "Cl", "note": "Its own record lists a doubt. A search for the etchant's first reaction there has a record of its own. One of its states has partly filled levels, and so no true spin state. Earlier steps left its group in a pit, and the value includes the relief of any strain there. Its path was found by leading the etchant in along one line, and a free one may react elsewhere first.", "r²SCAN+rVV10": -0.15, "HSE06-D3(BJ)": 0.13, "rev-vdW-DF2": -0.38, "RPBE": 0.0}, {"member": "Br", "note": "Its own record lists a doubt. A search for the etchant's first reaction there has a record of its own. One of its states has partly filled levels, and so no true spin state. Earlier steps left its group in a pit, and the value includes the relief of any strain there. Its saddle comes after the etchant has bound, which it did with no barrier. Its path was found by leading the etchant in along one line, and a free one may react elsewhere first.", "r²SCAN+rVV10": -0.6, "HSE06-D3(BJ)": -0.36, "rev-vdW-DF2": -0.86, "RPBE": -0.28}, {"member": "I", "note": "No path was found. Earlier steps left its group in a pit, and the value includes the relief of any strain there."}], "agreement": {"margin": 0.03, "all methods but RPBE": {"on_each_member's_sign": {"agree": 2, "disagree": 1}, "on_each_pair's_order": {"agree": 3, "disagree": 0}}, "all methods": {"on_each_member's_sign": {"agree": 2, "disagree": 1}, "on_each_pair's_order": {"agree": 3, "disagree": 0}}, "HSE06-D3(BJ) against r²SCAN+rVV10": {"on_each_member's_sign": {"agree": 2, "disagree": 1}, "on_each_pair's_order": {"agree": 3, "disagree": 0}, "mean_difference": 0.263, "mean_absolute_difference_as_percent_of_the_mean_size": 21.9, "mean_absolute_difference_in_changes_between_members_as_percent_of_their_mean_size": 1.5}, "rev-vdW-DF2 against r²SCAN+rVV10": {"on_each_member's_sign": {"agree": 3, "disagree": 0}, "on_each_pair's_order": {"agree": 3, "disagree": 0}, "mean_difference": -0.24, "mean_absolute_difference_as_percent_of_the_mean_size": 19.9, "mean_absolute_difference_in_changes_between_members_as_percent_of_their_mean_size": 1.1}, "RPBE against r²SCAN+rVV10": {"on_each_member's_sign": {"agree": 2, "disagree": 0, "too_close_to_tell": 1}, "on_each_pair's_order": {"agree": 3, "disagree": 0}, "mean_difference": 0.2, "mean_absolute_difference_as_percent_of_the_mean_size": 16.6, "mean_absolute_difference_in_changes_between_members_as_percent_of_their_mean_size": 7.0}}}, {"quantity": "the reaction energy, in eV", "methods_and_checks": [{"for": ["F", "Br", "I"], "about": "Plane-wave PAW DFT on slabs in the DFT code, with no zero-point terms. A learned potential proposed the structures, r²SCAN+rVV10 converged them, and any other method is a single point on those. For five abstractions of H from silanes and germane by H or Br atoms in the gas, whose measured activation energies are 0.03 to 0.22 eV, r²SCAN+rVV10 and HSE06-D3(BJ) gave no barrier, and CCSD(T) on r²SCAN+rVV10's paths was 67% too low, so all missed our mark. The highest step of one atom's removal didn't predict the measured activation energies of eight whole etches of Si and SiO₂, and missed our mark. Three of those, all by halogens or their atoms, had a stage for which no path to a stable product was found, and the other five were off by 0.8 eV on average (about 80%). RPBE has no dispersion term, so can put a state that dispersion binds, as it does a large adsorbed molecule, far too high. The methods' agreement is therefore also counted without it."}, {"for": ["Cl"], "about": "Plane-wave PAW DFT on slabs in the DFT code, with no zero-point terms. A learned potential proposed the structures, r²SCAN+rVV10 converged them, and any other method is a single point on those. For five abstractions of H from silanes and germane by H or Br atoms in the gas, whose measured activation energies are 0.03 to 0.22 eV, r²SCAN+rVV10 and HSE06-D3(BJ) gave no barrier, and CCSD(T) on r²SCAN+rVV10's paths was 67% too low, so all missed our mark. The highest step of one atom's removal didn't predict the measured activation energies of eight whole etches of Si and SiO₂, and missed our mark. Three of those, all by halogens or their atoms, had a stage for which no path to a stable product was found, and the other five were off by 0.8 eV on average (about 80%). RPBE has no dispersion term, so can put a state that dispersion binds, as it does a large adsorbed molecule, far too high. The methods' agreement is therefore also counted without it. A value “on a cluster” is a hybrid's on the slab, corrected to the named method on a cluster that is cut from it, and so isn't independent of that hybrid's."}], "members": [{"member": "F", "note": "Its own record lists a doubt. One of its states has partly filled levels, and so no true spin state. Earlier steps left its group in a pit, and the value includes the relief of any strain there.", "r²SCAN+rVV10": -2.57, "HSE06-D3(BJ)": -2.41, "rev-vdW-DF2": -2.87, "RPBE": -3.27}, {"member": "Cl", "note": "Its own record lists a doubt. A search for the etchant's first reaction there has a record of its own. One of its states has partly filled levels, and so no true spin state. Earlier steps left its group in a pit, and the value includes the relief of any strain there.", "r²SCAN+rVV10": -1.43, "HSE06-D3(BJ)": -1.14, "rev-vdW-DF2": -1.61, "RPBE": -2.5}, {"member": "Br", "note": "Its own record lists a doubt. A search for the etchant's first reaction there has a record of its own. One of its states has partly filled levels, and so no true spin state. Earlier steps left its group in a pit, and the value includes the relief of any strain there.", "r²SCAN+rVV10": -0.97, "HSE06-D3(BJ)": -0.58, "rev-vdW-DF2": -1.15, "RPBE": -2.13}, {"member": "I", "note": "Its own record lists a doubt. Earlier steps left its group in a pit, and the value includes the relief of any strain there.", "r²SCAN+rVV10": -0.5, "HSE06-D3(BJ)": -0.05, "rev-vdW-DF2": -0.73, "RPBE": -1.86}], "agreement": {"margin": 0.03, "all methods but RPBE": {"on_each_member's_sign": {"agree": 4, "disagree": 0}, "on_each_pair's_order": {"agree": 6, "disagree": 0}}, "all methods": {"on_each_member's_sign": {"agree": 4, "disagree": 0}, "on_each_pair's_order": {"agree": 6, "disagree": 0}}, "HSE06-D3(BJ) against r²SCAN+rVV10": {"on_each_member's_sign": {"agree": 4, "disagree": 0}, "on_each_pair's_order": {"agree": 6, "disagree": 0}, "mean_difference": 0.322, "mean_absolute_difference_as_percent_of_the_mean_size": 23.6, "mean_absolute_difference_in_changes_between_members_as_percent_of_their_mean_size": 14.5}, "rev-vdW-DF2 against r²SCAN+rVV10": {"on_each_member's_sign": {"agree": 4, "disagree": 0}, "on_each_pair's_order": {"agree": 6, "disagree": 0}, "mean_difference": -0.223, "mean_absolute_difference_as_percent_of_the_mean_size": 16.3, "mean_absolute_difference_in_changes_between_members_as_percent_of_their_mean_size": 6.1}, "RPBE against r²SCAN+rVV10": {"on_each_member's_sign": {"agree": 4, "disagree": 0}, "on_each_pair's_order": {"agree": 6, "disagree": 0}, "mean_difference": -1.07, "mean_absolute_difference_as_percent_of_the_mean_size": 78.4, "mean_absolute_difference_in_changes_between_members_as_percent_of_their_mean_size": 31.0}}}]}